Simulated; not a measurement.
{"formula": "TiZn13", "space_group": "C2/m", "property": "plasma frequency and Fermi velocity", "method": {"name": "r²SCAN", "program": "The DFT code and BoltzTraP2 26.3.1", "known_error": "In our tests on 28 metals, its plasma frequencies missed the measured ones by 13% in the median and were mostly too high, most of all in the magnets Fe and FeSn, at 1.7 and 2.6 times the measured."}, "notes": ["BoltzTraP2 interpolated the bands from 6161 irreducible k-points. The sums over the Fermi surface are at 300 K, without spin–orbit coupling. The plasma frequency is Drude's, unscreened. All electrons are taken to have one mean free path λ, which isn't calculated. Correlations that make electrons heavier are left out."], "values": {"plasma_frequency_eV": 4.43, "rms_fermi_velocity_1e5_m_per_s": 6.03, "resistivity_times_mean_free_path_1e-16_ohm_m2": 17.3, "lowest_plasma_frequency_eV": 3.9, "highest_plasma_frequency_eV": 4.81, "resistivity_times_mean_free_path_along_best_axis_1e-16_ohm_m2": 15.4, "resistivity_times_mean_free_path_along_worst_axis_1e-16_ohm_m2": 20.7}, "structure": {"cell": {"a": 10.772, "b": 7.426, "c": 5.353, "beta": 99.97}, "sites": [["Ti", "2a", 0, 0, 0], ["Zn", "2c", 0, 0, 0.5], ["Zn", "4i", 0.2202, 0, 0.8443], ["Zn", "4i", 0.3869, 0, 0.5557], ["Zn", "8j", 0.0801, 0.3082, 0.8327], ["Zn", "8j", 0.1767, 0.1809, 0.3067]], "relaxed_in": "r²SCAN", "starting_structure": "a calculated one, made by putting other elements into a structure from the Materials Project or the Crystallography Open Database and relaxing it with the learned potential PET-OMat"}, "ground_state": {"method": "r²SCAN", "program": "dft", "energy_above_hull_meV_per_atom": 66, "magnetic_order": "none"}, "notes_on_the_results": {"notes": ["The plasma frequency is 4.81 eV at 26° from [101], 4.52 along b and 3.90 at 12° from [10−1], with a root mean square of 4.43. On their own k-mesh, these sums have 0.31 states per eV and atom at the Fermi level.", "The resistivity times λ is 15.4 × 10⁻¹⁶ Ω m² at 29° from the normal to the ab plane, 16.5 along b and 20.7 at 5° from [10−1], with a harmonic mean of 17.3."]}, "run_times": {"this_property": ["r²SCAN single point with band energies, 11 runs (14 atoms, 216 k-points): from 14 s (bands at 116 k-points) to 78 s (bands at 2,112 k-points) on 16 vCPUs (AMD EPYC), summing to 7.5 min.", "BoltzTraP2, band interpolation and Boltzmann transport, 4 runs (14 atoms, 6 bands): from 5 s (116 irreducible k-points) to 23 s (2,112 irreducible k-points) on 4 vCPUs (AMD EPYC), summing to 42 s.", "BoltzTraP2, band interpolation and Boltzmann transport (14 atoms, 6 bands, 6,161 irreducible k-points): 99 s on 32 vCPUs (AMD EPYC).", "Together these used 2.9 vCPU-hours."]}}